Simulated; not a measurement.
{"formula": "Nb14PtSn", "space_group": "Cmmm", "property": "relaxed structure and formation energy", "method": {"name": "r²SCAN", "program": "dft", "known_error": "On alloys and other crystals with few anions or none in our tests, it missed measured formation enthalpies by 0.05 eV per atom and volumes by 1.5% on average. Its competing phases and elements may have used any of our builds. Put on one zero, their energies agreed within 0.13 meV per atom in nine of ten, but about one magnetic run in fifty ended in another state."}, "notes": ["A learned potential took the relaxation's first steps, and DFT finished it. No distortion of lower symmetry was looked for, except any that an order of spins or orbitals brings, so the crystal may be unstable against one.", "The values with spin–orbit coupling rest on a further run, with no atom moved. All the others leave it out.", "The hull is built from a list of measured and predicted phases of these elements, in the same method. Most of those were relaxed by a learned potential and then loosely by DFT, which in a few left the potential's cell as it was.", "In our tests the cohesive energies of 22 transition metals missed by 0.4 eV per atom on average, and a compound carries its elements' errors in proportion.", "The states at the Fermi level are averaged over about 0.1 eV.", "A label such as Nb1 counts that element's sites, in the structure's order.", "The formation energy is relative to bcc Nb, fcc Pt and grey Sn.", "Our list of phases has no other structure of this formula, so none was compared.", "r²SCAN puts grey tin, the reference for Sn, about 0.1 eV per atom too far below white tin, the metal (against the real difference in Mehl et al., arXiv:2010.07168). So a metal's formation energy can be about 0.1 eV too high for each Sn atom, as our fit to measured intermetallics also finds, with a wide scatter. That changes its energy above the hull only where elemental Sn is a competing phase."], "structure": {"cell": {"a": 6.843, "b": 9.207, "c": 9.137}, "sites": [["Nb", "2a", 0, 0, 0], ["Nb", "2b", 0.5, 0, 0], ["Nb", "4e", 0.25, 0.25, 0], ["Nb", "4f", 0.25, 0.25, 0.5], ["Nb", "8n", 0, 0.2458, 0.2564], ["Nb", "8o", 0.2598, 0, 0.2479], ["Pt", "2c", 0.5, 0, 0.5], ["Sn", "2d", 0, 0, 0.5]], "relaxed_in": "r²SCAN", "before_relaxation": {"source": "a calculated one from the Alexandria database", "space_group": "Cmmm", "cell": {"a": 6.879, "b": 9.278, "c": 9.147}, "sites": [["Nb", "2a", 0, 0, 0], ["Nb", "2b", 0.5, 0, 0], ["Nb", "4e", 0.25, 0.25, 0], ["Nb", "4f", 0.25, 0.25, 0.5], ["Nb", "8n", 0, 0.2461, 0.2556], ["Nb", "8o", 0.2591, 0, 0.247], ["Pt", "2c", 0.5, 0, 0.5], ["Sn", "2d", 0, 0, 0.5]]}}, "values": {"formation_energy_eV_per_atom": -0.133, "energy_above_hull_meV_per_atom": 50, "cohesive_energy_eV_per_atom": 6.32, "band_gap_eV": 0.0, "states_at_fermi_level_per_eV_per_atom": 0.9, "unenhanced_sommerfeld_coefficient_mJ_per_K2_per_mol_of_atoms": 2.13, "density_g_per_cm3": 9.31, "volume_Å3_per_atom": 17.99, "magnetic_order": "none", "formation_energy_with_spin_orbit_eV_per_atom": -0.134, "band_gap_with_spin_orbit_eV": 0.0, "states_at_fermi_level_with_spin_orbit_per_eV_per_atom": 0.91, "dimensions_of_bonding": 3, "is_polar": false, "nearest_neighbours_Å": {"Nb–Nb": 2.8, "Nb–Pt": 2.83, "Nb–Sn": 2.87}, "neighbours": {"Nb1 and Nb2": "14 Nb (8 at 2.80 to 2.88 and 6 at 3.26 to 3.42 Å)", "Nb3": "14 Nb at 2.87 to 3.42 Å", "Nb4": "10 Nb (4 at 2.81, 4 at 3.26 and 2 at 3.42 Å), 2 Sn at 2.87 Å and 2 Pt at 2.87 Å", "Nb5": "12 Nb (8 at 2.81 to 2.90 and 4 at 3.26 to 3.42 Å), 1 Sn at 3.17 Å and 1 Pt at 3.23 Å", "Nb6": "12 Nb (6 at 2.80 to 2.88 and 6 at 3.23 to 3.56 Å), 1 Pt at 2.83 Å and 1 Sn at 2.91 Å", "Pt": "12 Nb (4 at 2.83, 4 at 2.87 and 4 at 3.23 Å)", "Sn": "12 Nb (4 at 2.87, 4 at 2.91 and 4 at 3.17 Å)"}, "shortest_distances_of_other_pairs_Å": {"Pt–Sn": 3.42}, "lowest_mixture_of_other_formulas": [{"formula": "Nb7Pt", "space_group": "F4_132", "share_of_atoms": 0.5, "formation_energy_eV_per_atom": -0.252, "structure_is_from": "our own calculations"}, {"formula": "Nb3Sn", "space_group": "Pm-3n", "share_of_atoms": 0.25, "formation_energy_eV_per_atom": -0.226, "structure_is_from": "the Materials Project"}, {"formula": "Nb", "share_of_atoms": 0.25}], "energy_above_that_mixture_meV_per_atom": 50}, "notes_on_the_results": {"notes": ["No lower state came from starting with parallel or opposed spins."]}, "run_times": {"relaxation_and_ground_state": ["The learned potential PET-MAD, first guess at the structure, which DFT may not use (16 atoms): 14 s on 4 vCPUs (Intel Xeon).", "r²SCAN single point, 2 runs (16 atoms): 13 s (108 k-points, light settings) and 22 s (32 k-points, spin-polarised) on 4 vCPUs (Intel Xeon).", "r²SCAN single point, 21 runs (16 atoms): from 6 s (108 k-points, spin-polarised, light settings) to 85 s (768 k-points) on 16 vCPUs, summing to 5.2 min.", "r²SCAN relaxation (16 atoms, 144 k-points, 7 steps): 16 s on 16 vCPUs (AMD EPYC).", "r²SCAN single point with band energies (16 atoms, 144 k-points, bands at 140 k-points): 20 s on 16 vCPUs (AMD EPYC).", "r²SCAN single point with density of states (16 atoms, 108 k-points, 864-point k-mesh for the density of states): 16 s on 16 vCPUs (Intel Xeon).", "r²SCAN+SOC single point with density of states (16 atoms, 108 k-points, 864-point k-mesh for the density of states): 63 s on 16 vCPUs (AMD EPYC).", "Together these used 1.9 vCPU-hours."]}}